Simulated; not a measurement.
{"formula": "Rb2Ba6Sb5HO", "space_group": "I4/mcm", "property": "phonon spectrum", "method": {"name": "harmonic phonons by finite displacements in r²SCAN+rVV10", "program": "The DFT code for the forces and phonopy 4.13 for the interpolation, with our own scripts for the force constants and sums", "known_error": "In our tests of r²SCAN on insulators without moments, the highest optical frequency at Γ, without any longitudinal shift, was typically 1.3% from the measured one (91 crystals) and the entropy at 298 K 1.2% (62), with nine in ten within about 6 and 4%, but one soft polar mode was 30% too low."}, "notes": ["The force constants are from frozen waves at 3 distinct wavevectors, on a superlattice that is at least 12 Å across.", "The LO–TO splitting is from Born charges and ε∞ found by perturbation theory with r²SCAN.", "The optical frequencies at Γ are without the shift of the longitudinal modes.", "The sums over the modes are given whether or not the crystal survives to each temperature, and leave out anharmonicity and thermal expansion.", "An instability between the calculated wavevectors could be missed, as could a weak one to a uniform strain.", "The Debye temperature is that of a Debye spectrum with the same mean frequency, and can lie far from the usual one, which rests on the sound waves.", "The dispersion's lines are in the reciprocal axes of the conventional cell, and run from Γ up to the wave that doubles the primitive cell. A point with * is interpolated, which is least sure for the lowest branches, and can make a real mode imaginary. At ζ = 0 the longitudinal modes have their shift for that direction.", "Wavevectors q are in the reciprocal axes of the conventional cell.", "The values leave out spin–orbit coupling.", "The remaining notes are on the crystal's structure and ground state.", "Without spin–orbit coupling, a narrow gap in r²SCAN+rVV10 of a compound of Sb, Te, Hg or Tl can be too wide as well as too narrow."], "values": {"has_imaginary_modes": false, "highest_frequency_cm-1": 988, "optical_frequencies_at_gamma_cm-1": [34, 39, 39, 40, 43, 43, 43, 43, 45, 45, 45, 54, 54, 54, 54, 54, 59, 59, 59, 61, 62, 62, 64, 64, 68, 69, 69, 71, 73, 73, 73, 75, 75, 75, 75, 75, 77, 80, 83, 84, 84, 85, 85, 86, 86, 86, 88, 88, 91, 93, 93, 94, 95, 95, 95, 95, 98, 98, 102, 104, 105, 106, 106, 110, 110, 116, 116, 118, 123, 135, 141, 160, 161, 161, 161, 272, 272, 278, 278, 301, 315, 401, 401, 432, 432, 941, 954], "highest_longitudinal_frequency_at_gamma_cm-1": 988, "frequencies_at_zone_boundary_cm-1": {"q = (0, 0, 1)": [19, 19, 26, 26, 29, 30, 34, 40, 40, 46, 46, 48, 52, 52, 52, 52, 52, 54, 55, 58, 58, 60, 62, 62, 62, 63, 65, 66, 67, 67, 68, 71, 75, 75, 75, 76, 76, 77, 77, 79, 81, 83, 83, 84, 84, 85, 85, 86, 88, 88, 88, 90, 93, 93, 94, 94, 95, 95, 95, 98, 98, 103, 106, 106, 106, 111, 111, 115, 115, 116, 119, 122, 135, 141, 161, 161, 161, 162, 272, 272, 278, 278, 300, 332, 401, 401, 432, 432, 938, 988], "q = (1/2, 1/2, 0)": [27, 36, 37, 42, 42, 43, 44, 44, 46, 48, 48, 49, 50, 50, 51, 54, 55, 56, 57, 58, 59, 60, 60, 60, 61, 62, 64, 65, 66, 66, 66, 70, 71, 71, 72, 73, 76, 76, 77, 77, 79, 82, 82, 82, 83, 84, 86, 86, 86, 89, 90, 94, 96, 96, 97, 98, 98, 98, 98, 100, 102, 104, 104, 105, 105, 106, 111, 112, 113, 113, 118, 118, 135, 135, 161, 161, 162, 162, 275, 275, 294, 294, 306, 306, 398, 398, 445, 446, 940, 943]}, "dispersion_cm-1": {"(ζ, 0, 0)": {"ζ = 0": [0, 0, 0, 34, 39, 39, 40, 43, 43, 43, 43, 45, 45, 45, 53, 53, 53, 54, 54, 59, 59, 59, 61, 62, 62, 64, 67, 68, 69, 69, 71, 73, 73, 73, 75, 75, 75, 75, 75, 77, 80, 83, 84, 85, 85, 85, 86, 86, 86, 88, 90, 91, 93, 93, 94, 95, 95, 95, 98, 98, 99, 102, 104, 105, 106, 106, 110, 116, 116, 118, 123, 124, 135, 141, 160, 161, 161, 161, 272, 278, 278, 285, 301, 315, 401, 416, 432, 435, 941, 954], "ζ = 1/2*": [29, 29, 33, 33, 34, 35, 38, 45, 45, 46, 49, 53, 53, 53, 53, 54, 57, 57, 58, 59, 60, 61, 61, 62, 63, 64, 65, 66, 67, 67, 69, 69, 71, 71, 72, 73, 75, 76, 76, 77, 78, 80, 80, 81, 82, 83, 85, 85, 86, 86, 89, 90, 90, 91, 92, 92, 99, 100, 101, 103, 104, 104, 105, 106, 108, 109, 110, 112, 117, 118, 118, 119, 136, 136, 160, 161, 161, 161, 277, 277, 286, 287, 306, 306, 416, 416, 428, 428, 941, 945], "ζ = 1": [19, 19, 26, 26, 29, 30, 34, 40, 40, 46, 46, 48, 52, 52, 52, 52, 52, 54, 55, 58, 58, 60, 62, 62, 62, 63, 65, 66, 67, 67, 68, 71, 75, 75, 75, 76, 76, 77, 77, 79, 81, 83, 83, 84, 84, 85, 85, 86, 88, 88, 88, 90, 93, 93, 94, 94, 95, 95, 95, 98, 98, 103, 106, 106, 106, 111, 111, 115, 115, 116, 119, 122, 135, 141, 161, 161, 161, 162, 272, 272, 278, 278, 300, 332, 401, 401, 432, 432, 938, 988]}, "(ζ, ζ, 0)": {"ζ = 0": [0, 0, 0, 34, 39, 39, 40, 43, 43, 43, 43, 45, 45, 45, 53, 53, 53, 54, 54, 59, 59, 59, 61, 62, 62, 64, 67, 68, 69, 69, 71, 73, 73, 73, 75, 75, 75, 75, 75, 77, 80, 83, 84, 85, 85, 85, 86, 86, 86, 88, 90, 91, 93, 93, 94, 95, 95, 95, 98, 98, 99, 102, 104, 105, 106, 106, 110, 116, 116, 118, 123, 124, 135, 141, 160, 161, 161, 161, 272, 278, 278, 285, 301, 315, 401, 416, 432, 435, 941, 954], "ζ = 1/4*": [24, 26, 29, 36, 39, 39, 44, 44, 44, 46, 47, 47, 48, 50, 51, 55, 55, 55, 55, 56, 59, 60, 61, 63, 63, 66, 66, 67, 68, 68, 69, 70, 71, 71, 73, 73, 74, 74, 76, 77, 80, 80, 80, 82, 82, 83, 84, 87, 87, 90, 91, 92, 93, 93, 94, 94, 97, 98, 98, 101, 102, 104, 104, 105, 106, 108, 109, 115, 117, 118, 119, 121, 134, 138, 160, 161, 161, 162, 274, 277, 285, 291, 303, 309, 400, 416, 431, 440, 942, 945], "ζ = 1/2": [27, 36, 37, 42, 42, 43, 44, 44, 46, 48, 48, 49, 50, 50, 51, 54, 55, 56, 57, 58, 59, 60, 60, 60, 61, 62, 64, 65, 66, 66, 66, 70, 71, 71, 72, 73, 76, 76, 77, 77, 79, 82, 82, 82, 83, 84, 86, 86, 86, 89, 90, 94, 96, 96, 97, 98, 98, 98, 98, 100, 102, 104, 104, 105, 105, 106, 111, 112, 113, 113, 118, 118, 135, 135, 161, 161, 162, 162, 275, 275, 294, 294, 306, 306, 398, 398, 445, 446, 940, 943]}, "(0, 0, ζ)": {"ζ = 0": [0, 0, 0, 34, 39, 39, 43, 43, 43, 43, 45, 45, 45, 48, 53, 53, 53, 54, 54, 59, 59, 59, 61, 62, 62, 64, 64, 68, 69, 69, 71, 73, 73, 73, 75, 75, 75, 75, 75, 77, 81, 83, 84, 85, 85, 85, 86, 86, 86, 88, 88, 93, 93, 94, 94, 95, 95, 95, 95, 98, 98, 102, 104, 106, 106, 110, 110, 116, 116, 118, 118, 123, 135, 141, 161, 161, 161, 161, 272, 272, 278, 278, 301, 332, 401, 401, 432, 432, 941, 988], "ζ = 1/2*": [11, 11, 16, 31, 33, 33, 41, 41, 44, 45, 45, 47, 49, 49, 52, 53, 53, 54, 55, 58, 58, 60, 61, 62, 62, 63, 63, 68, 68, 68, 71, 71, 74, 74, 75, 75, 75, 76, 76, 78, 82, 83, 84, 85, 85, 85, 86, 86, 86, 88, 88, 92, 93, 93, 94, 94, 95, 95, 95, 98, 98, 103, 105, 106, 106, 110, 110, 115, 115, 117, 119, 122, 135, 141, 161, 161, 161, 161, 272, 272, 278, 278, 301, 332, 401, 401, 432, 432, 940, 988], "ζ = 1": [19, 19, 26, 26, 29, 30, 34, 40, 40, 46, 46, 48, 52, 52, 52, 52, 52, 54, 55, 58, 58, 60, 62, 62, 62, 63, 65, 66, 67, 67, 68, 71, 75, 75, 75, 76, 76, 77, 77, 79, 81, 83, 83, 84, 84, 85, 85, 86, 88, 88, 88, 90, 93, 93, 94, 94, 95, 95, 95, 98, 98, 103, 106, 106, 106, 111, 111, 115, 115, 116, 119, 122, 135, 141, 161, 161, 161, 162, 272, 272, 278, 278, 300, 332, 401, 401, 432, 432, 938, 988]}}, "density_of_states": {"bin_width_cm-1": 50, "percent_of_modes": [13, 52, 17, 4, 0, 4, 2, 0, 4, 0, 0, 0, 0, 0, 0, 0, 0, 0, 2, 0]}, "mean_frequency_cm-1": 129, "mean_frequency_by_element_cm-1": {"Rb": 66, "Ba": 81, "Sb": 88, "O": 280, "H": 594}, "debye_temperature_of_the_mean_frequency_K": 247, "widest_gap_cm-1": 492, "branch_groups": [{"branches": 72, "range_cm-1": [0, 124], "kinetic_energy_percent": {"Ba": 47, "Sb": 36, "Rb": 17}}, {"branches": 2, "range_cm-1": [134, 141], "kinetic_energy_percent": {"Ba": 96}}, {"branches": 4, "range_cm-1": [160, 162], "kinetic_energy_percent": {"Sb": 96}}, {"branches": 4, "range_cm-1": [272, 294], "kinetic_energy_percent": {"O": 95}}, {"branches": 2, "range_cm-1": [300, 332], "kinetic_energy_percent": {"O": 96}}, {"branches": 4, "range_cm-1": [398, 446], "kinetic_energy_percent": {"H": 99}}, {"branches": 2, "range_cm-1": [938, 988], "kinetic_energy_percent": {"H": 100}}], "zero_point_energy_meV_per_atom": 24.0, "vibrational_free_energy_meV_per_atom": {"50 K": 22, "100 K": 14, "200 K": -17, "298 K": -59, "600 K": -231, "1000 K": -519}, "vibrational_entropy_J_per_K_mol_atoms": {"50 K": 9.7, "100 K": 21.6, "200 K": 36.4, "298 K": 45.7, "600 K": 62.6, "1000 K": 75.2}, "isochoric_heat_capacity_J_per_K_mol_atoms": {"50 K": 14.1, "100 K": 19.7, "200 K": 22.7, "298 K": 23.6, "600 K": 24.5, "1000 K": 24.8}, "isochoric_specific_heat_at_298_K_J_per_g_K": 0.219, "mean_on_site_force_constant_N_per_m": {"Rb": 24, "Ba": 64, "Sb": 65, "O": 76, "H": 25}, "rms_displacement_along_one_axis_at_298_K_Å": {"Rb": 0.158, "Ba": 0.123, "Sb": 0.122, "O": 0.122, "H": 0.231}, "rms_displacement_along_one_axis_at_0_K_Å": {"Rb": 0.057, "Ba": 0.043, "Sb": 0.044, "O": 0.066, "H": 0.183}, "rms_displacement_by_axis_at_298_K_Å": {"Rb": {"c": 0.141, "perpendicular to c": 0.165}, "Ba": {"c": 0.132, "perpendicular to c": 0.118}, "Sb": {"c": 0.136, "perpendicular to c": 0.115}, "O": {"c": 0.111, "perpendicular to c": 0.127}, "H": {"c": 0.179, "perpendicular to c": 0.253}}}, "structure": {"cell": {"a": 8.822, "c": 28.066}, "sites": [["Rb", "8h", 0.1677, 0.6677, 0], ["Ba", "8f", 0, 0, 0.0932], ["Ba", "16l", 0.1586, 0.6586, 0.194], ["Sb", "4a", 0, 0, 0.25], ["Sb", "16l", 0.116, 0.616, 0.3974], ["O", "4b", 0, 0.5, 0.25], ["H", "4c", 0, 0, 0]], "relaxed_in": "r²SCAN+rVV10", "starting_structure": "a calculated one from the Materials Project"}, "ground_state": {"method": "r²SCAN+rVV10", "program": "dft", "energy_above_hull_meV_per_atom": 16, "magnetic_order": "none"}, "notes_on_the_results": {"notes": ["The zone's boundary is listed only where a wave doubles the cell. The softest mode there has 61% of its kinetic energy on Ba and 37% on Sb, and moves the atoms mostly perpendicular to c."]}, "run_times": {"this_property": ["r²SCAN+rVV10 single point, 43 runs: from 10 s (30 atoms, 32 k-points) to 2.7 min (60 atoms, 16 k-points) on 16 vCPUs, summing to 64 min.", "r²SCAN DFPT permittivity and Born charges with their ground state (30 atoms, 32 k-points, further k-points of its own for the field's response): 2.9 min on 16 vCPUs (Intel Xeon).", "phonopy, phonon spectrum and thermal properties from given force constants (30 atoms): 6 s on 4 vCPUs (AMD EPYC).", "phonopy, phonon density of states from given force constants (30 atoms): 3 s on 4 vCPUs (AMD EPYC).", "phonopy, phonon dispersion from given force constants (30 atoms): 2 s on 4 vCPUs (AMD EPYC).", "Together these used 18 vCPU-hours."]}}